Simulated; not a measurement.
{"material": "amorphous Sc₀.₈B₀.₂O₁.₅ on GaN", "family": "amorphous insulators on GaN and silicon carbide", "design": {"channel": "GaN", "host": "Sc", "guest": "B", "share": 0.2, "nitrogen": 0}, "what": "one periodic stack of amorphous Sc₀.₈B₀.₂O₁.₅ and GaN(0001), with two interfaces", "formula": "Ga120Sc37B9H18N120O78", "method": "Quenched from the melt with the learned potential PET-MAD, and partly relaxed in r²SCAN with the channel's inner planes held. The barriers use this stack's line-up, HSE06 edges for the channel, and dielectric-dependent PBE0 edges for the vibrating glass. The channel is two mirrored halves, whose backs are capped with hydrogen and face each other across a gap.", "check_against_measurements": {"summary": "Barriers for holes were compared with 18 photoemission values from three groups, mostly of simple oxides on GaN. A change of insulator within one group's values was 0.63 eV off, against 1.03 eV for predicting no change, but among the metal oxides alone it was hardly better than predicting no change. Barriers for electrons failed the same check (1.6 eV off, no better than no change), and oxynitrides, the interface's own dipole and the other properties are unchecked.", "properties": {"barrier for holes": {"bar": "missed, with an error in a change of 0.63 eV, where 0.5 was allowed and predicting no change gives 1.03", "least_change_taken_as_resolved": "0.65 eV"}}, "failed": {"barrier for electrons": "an error in a change of 1.63 eV, against a bar of 0.50 and 1.60 for predicting no change"}}, "known_limit": "Against 12 measured cases on GaN and SiC, ten of this method's conduction edges were within about 0.8 eV, as often high as low. MgO's was about 3 eV too low, and that of an oxide of Al and Ti 1.5 eV too high. So a change in the barrier for electrons between insulators was no better than predicting none.", "caveats": ["By our own rule, a cell is partly crystallised if its cations' strongest Bragg peak is over half a perfect crystal's. Glassy ones have 0.15 to 0.4 of it, and some lie between.", "The hybrid's gaps of these glasses can miss those of real films by about 2 eV either way. Silica's is 9.9 eV against a measured 8.9 (Afanas'ev and Stesmans, 2000), and MgO's barriers on GaN are 2.3 eV for holes and 0.1 for electrons, against a measured 1.2 and 2.8 (Supardan and colleagues, 2019)."], "quench_ps": 14.1, "partly_crystallised": false, "strongest_bragg_peak_of_the_cations": 0.293, "barriers_ev": {"electrons": 1.993, "holes": 1.284}, "r2scan_gap_at_one_k_point_ev": 2.198, "largest_force_left_ev_angstrom": 0.111, "structure_from_learned_potential": {"lattice_angstrom": [[9.567, 5.524, 0.0], [-9.567, 5.524, 0.0], [0.0, 0.0, 44.8]], "sites_fractional": [["Ga", 0.0016, 0.4988, 0.6257], ["Ga", 0.1691, 0.8346, 0.6254], ["Ga", 0.0043, 0.0049, 0.6246], ["Ga", 0.1677, 0.3326, 0.6254], ["Ga", 0.3319, 0.6673, 0.6266], ["Ga", 0.332, 0.1683, 0.6251], ["Ga", 0.5014, 0.5022, 0.6261], ["Ga", 0.6671, 0.8364, 0.6255], ["Ga", 0.5004, 0.0027, 0.6274], ["Ga", 0.6662, 0.3341, 0.6267], ["Ga", 0.833, 0.6685, 0.6245], ["Ga", 0.8317, 0.1671, 0.6275], ["N", 0.1665, 0.6657, 0.6113], ["N", 0.3348, 0.0027, 0.6121], ["N", 0.1686, 0.169, 0.6099], ["N", 0.3332, 0.5011, 0.6123], ["N", 0.4985, 0.8352, 0.6124], ["N", 0.4999, 0.3344, 0.6121], ["N", 0.6673, 0.67, 0.611], ["N", 0.8353, 0.0031, 0.6122], ["N", 0.6657, 0.1675, 0.6121], ["N", 0.8341, 0.5, 0.612], ["N", 0.0022, 0.8363, 0.6117], ["N", 0.9999, 0.3313, 0.6124], ["Ga", 0.1667, 0.6662, 0.5681], ["Ga", 0.334, 0.0005, 0.5684], ["Ga", 0.1671, 0.1671, 0.5673], ["Ga", 0.3334, 0.5002, 0.5685], ["Ga", 0.4996, 0.8337, 0.5686], ["Ga", 0.5002, 0.3337, 0.5684], ["Ga", 0.6665, 0.6671, 0.5679], ["Ga", 0.8336, 0.0008, 0.5684], ["Ga", 0.6665, 0.1666, 0.5687], ["Ga", 0.8334, 0.4995, 0.5683], ["Ga", 0.0005, 0.8339, 0.5681], ["Ga", 0.9998, 0.3327, 0.5685], ["N", 0.0, 0.5, 0.554], ["N", 0.1667, 0.8333, 0.554], ["N", 0.0, 0.0, 0.554], ["N", 0.1667, 0.3333, 0.554], ["N", 0.3333, 0.6667, 0.554], ["N", 0.3333, 0.1667, 0.554], ["N", 0.5, 0.5, 0.554], ["N", 0.6667, 0.8333, 0.554], ["N", 0.5, 0.0, 0.554], ["N", 0.6667, 0.3333, 0.554], ["N", 0.8333, 0.6667, 0.554], ["N", 0.8333, 0.1667, 0.554], ["Ga", 0.0, 0.5, 0.5103], ["Ga", 0.1667, 0.8333, 0.5103], ["Ga", 0.0, 0.0, 0.5103], ["Ga", 0.1667, 0.3333, 0.5103], ["Ga", 0.3333, 0.6667, 0.5103], ["Ga", 0.3333, 0.1667, 0.5103], ["Ga", 0.5, 0.5, 0.5103], ["Ga", 0.6667, 0.8333, 0.5103], ["Ga", 0.5, 0.0, 0.5103], ["Ga", 0.6667, 0.3333, 0.5103], ["Ga", 0.8333, 0.6667, 0.5103], ["Ga", 0.8333, 0.1667, 0.5103], ["N", 0.1667, 0.6667, 0.4961], ["N", 0.3333, 1.0, 0.4961], ["N", 0.1667, 0.1667, 0.4961], ["N", 0.3333, 0.5, 0.4961], ["N", 0.5, 0.8333, 0.4961], ["N", 0.5, 0.3333, 0.4961], ["N", 0.6667, 0.6667, 0.4961], ["N", 0.8333, 1.0, 0.4961], ["N", 0.6667, 0.1667, 0.4961], ["N", 0.8333, 0.5, 0.4961], ["N", 0.0, 0.8333, 0.4961], ["N", 1.0, 0.3333, 0.4961], ["Ga", 0.1667, 0.6667, 0.4524], ["Ga", 0.3333, 1.0, 0.4524], ["Ga", 0.1667, 0.1667, 0.4524], ["Ga", 0.3333, 0.5, 0.4524], ["Ga", 0.5, 0.8333, 0.4524], ["Ga", 0.5, 0.3333, 0.4524], ["Ga", 0.6667, 0.6667, 0.4524], ["Ga", 0.8333, 1.0, 0.4524], ["Ga", 0.6667, 0.1667, 0.4524], ["Ga", 0.8333, 0.5, 0.4524], ["Ga", 0.0, 0.8333, 0.4524], ["Ga", 1.0, 0.3333, 0.4524], ["N", 0.0, 0.5, 0.4381], ["N", 0.1667, 0.8333, 0.4381], ["N", 0.0, 0.0, 0.4381], ["N", 0.1667, 0.3333, 0.4381], ["N", 0.3333, 0.6667, 0.4381], ["N", 0.3333, 0.1667, 0.4381], ["N", 0.5, 0.5, 0.4381], ["N", 0.6667, 0.8333, 0.4381], ["N", 0.5, 0.0, 0.4381], ["N", 0.6667, 0.3333, 0.4381], ["N", 0.8333, 0.6667, 0.4381], ["N", 0.8333, 0.1667, 0.4381], ["Ga", 0.0, 0.5, 0.3944], ["Ga", 0.1667, 0.8333, 0.3944], ["Ga", 0.0, 0.0, 0.3944], ["Ga", 0.1667, 0.3333, 0.3944], ["Ga", 0.3333, 0.6667, 0.3944], ["Ga", 0.3333, 0.1667, 0.3944], ["Ga", 0.5, 0.5, 0.3944], ["Ga", 0.6667, 0.8333, 0.3944], ["Ga", 0.5, 0.0, 0.3944], ["Ga", 0.6667, 0.3333, 0.3944], ["Ga", 0.8333, 0.6667, 0.3944], ["Ga", 0.8333, 0.1667, 0.3944], ["N", 0.1667, 0.6667, 0.3801], ["N", 0.3333, 1.0, 0.3801], ["N", 0.1667, 0.1667, 0.3801], ["N", 0.3333, 0.5, 0.3801], ["N", 0.5, 0.8333, 0.3801], ["N", 0.5, 0.3333, 0.3801], ["N", 0.6667, 0.6667, 0.3801], ["N", 0.8333, 1.0, 0.3801], ["N", 0.6667, 0.1667, 0.3801], ["N", 0.8333, 0.5, 0.3801], ["N", 0.0, 0.8333, 0.3801], ["N", 1.0, 0.3333, 0.3801], ["H", 0.3333, 1.0, 0.3573], ["H", 0.1667, 0.1667, 0.3573], ["H", 0.3333, 0.5, 0.3573], ["H", 0.5, 0.8333, 0.3573], ["H", 0.6667, 0.6667, 0.3573], ["H", 0.6667, 0.1667, 0.3573], ["H", 0.8333, 0.5, 0.3573], ["H", 0.0, 0.8333, 0.3573], ["H", 1.0, 0.3333, 0.3573], ["Ga", 0.0077, 0.5083, 0.9963], ["Ga", 0.1705, 0.8346, 0.9992], ["Ga", 0.0008, 0.0046, 0.9987], ["Ga", 0.167, 0.3306, 0.0021], ["Ga", 0.3401, 0.667, 0.0007], ["Ga", 0.3331, 0.1651, 0.9991], ["Ga", 0.501, 0.4971, 0.9988], ["Ga", 0.6664, 0.8337, 0.0023], ["Ga", 0.5057, 0.0021, 0.0003], ["Ga", 0.6624, 0.3296, 0.0014], ["Ga", 0.8299, 0.6697, 0.9996], ["Ga", 0.8378, 0.174, 1.0], ["N", 0.1708, 0.6683, 0.013], ["N", 0.3364, 0.9984, 0.0139], ["N", 0.1666, 0.1644, 0.0152], ["N", 0.3359, 0.499, 0.0144], ["N", 0.5011, 0.8342, 0.0153], ["N", 0.4972, 0.3317, 0.0148], ["N", 0.6639, 0.6639, 0.0153], ["N", 0.8348, 0.004, 0.014], ["N", 0.6699, 0.168, 0.0153], ["N", 0.8367, 0.5027, 0.011], ["N", 0.0016, 0.8349, 0.0125], ["N", 0.0041, 0.3429, 0.0138], ["Ga", 0.1669, 0.6665, 0.0573], ["Ga", 0.3339, 0.9999, 0.0575], ["Ga", 0.1669, 0.1659, 0.0581], ["Ga", 0.3344, 0.4999, 0.0579], ["Ga", 0.5, 0.8336, 0.0584], ["Ga", 0.4988, 0.3331, 0.0579], ["Ga", 0.6657, 0.6654, 0.0583], ["Ga", 0.8343, 0.0011, 0.0578], ["Ga", 0.6671, 0.1664, 0.0583], ["Ga", 0.8346, 0.5006, 0.0568], ["Ga", 0.0005, 0.8341, 0.0571], ["Ga", 0.0006, 0.3353, 0.0576], ["N", 0.0, 0.5, 0.0723], ["N", 0.1667, 0.8333, 0.0723], ["N", 0.0, 0.0, 0.0723], ["N", 0.1667, 0.3333, 0.0723], ["N", 0.3333, 0.6667, 0.0723], ["N", 0.3333, 0.1667, 0.0723], ["N", 0.5, 0.5, 0.0723], ["N", 0.6667, 0.8333, 0.0723], ["N", 0.5, 0.0, 0.0723], ["N", 0.6667, 0.3333, 0.0723], ["N", 0.8333, 0.6667, 0.0723], ["N", 0.8333, 0.1667, 0.0723], ["Ga", 0.0, 0.5, 0.1159], ["Ga", 0.1667, 0.8333, 0.1159], ["Ga", 0.0, 0.0, 0.1159], ["Ga", 0.1667, 0.3333, 0.1159], ["Ga", 0.3333, 0.6667, 0.1159], ["Ga", 0.3333, 0.1667, 0.1159], ["Ga", 0.5, 0.5, 0.1159], ["Ga", 0.6667, 0.8333, 0.1159], ["Ga", 0.5, 0.0, 0.1159], ["Ga", 0.6667, 0.3333, 0.1159], ["Ga", 0.8333, 0.6667, 0.1159], ["Ga", 0.8333, 0.1667, 0.1159], ["N", 0.1667, 0.6667, 0.1302], ["N", 0.3333, 1.0, 0.1302], ["N", 0.1667, 0.1667, 0.1302], ["N", 0.3333, 0.5, 0.1302], ["N", 0.5, 0.8333, 0.1302], ["N", 0.5, 0.3333, 0.1302], ["N", 0.6667, 0.6667, 0.1302], ["N", 0.8333, 1.0, 0.1302], ["N", 0.6667, 0.1667, 0.1302], ["N", 0.8333, 0.5, 0.1302], ["N", 0.0, 0.8333, 0.1302], ["N", 1.0, 0.3333, 0.1302], ["Ga", 0.1667, 0.6667, 0.1739], ["Ga", 0.3333, 1.0, 0.1739], ["Ga", 0.1667, 0.1667, 0.1739], ["Ga", 0.3333, 0.5, 0.1739], ["Ga", 0.5, 0.8333, 0.1739], ["Ga", 0.5, 0.3333, 0.1739], ["Ga", 0.6667, 0.6667, 0.1739], ["Ga", 0.8333, 1.0, 0.1739], ["Ga", 0.6667, 0.1667, 0.1739], ["Ga", 0.8333, 0.5, 0.1739], ["Ga", 0.0, 0.8333, 0.1739], ["Ga", 1.0, 0.3333, 0.1739], ["N", 0.0, 0.5, 0.1882], ["N", 0.1667, 0.8333, 0.1882], ["N", 0.0, 0.0, 0.1882], ["N", 0.1667, 0.3333, 0.1882], ["N", 0.3333, 0.6667, 0.1882], ["N", 0.3333, 0.1667, 0.1882], ["N", 0.5, 0.5, 0.1882], ["N", 0.6667, 0.8333, 0.1882], ["N", 0.5, 0.0, 0.1882], ["N", 0.6667, 0.3333, 0.1882], ["N", 0.8333, 0.6667, 0.1882], ["N", 0.8333, 0.1667, 0.1882], ["Ga", 0.0, 0.5, 0.2319], ["Ga", 0.1667, 0.8333, 0.2319], ["Ga", 0.0, 0.0, 0.2319], ["Ga", 0.1667, 0.3333, 0.2319], ["Ga", 0.3333, 0.6667, 0.2319], ["Ga", 0.3333, 0.1667, 0.2319], ["Ga", 0.5, 0.5, 0.2319], ["Ga", 0.6667, 0.8333, 0.2319], ["Ga", 0.5, 0.0, 0.2319], ["Ga", 0.6667, 0.3333, 0.2319], ["Ga", 0.8333, 0.6667, 0.2319], ["Ga", 0.8333, 0.1667, 0.2319], ["N", 0.1667, 0.6667, 0.2462], ["N", 0.3333, 1.0, 0.2462], ["N", 0.1667, 0.1667, 0.2462], ["N", 0.3333, 0.5, 0.2462], ["N", 0.5, 0.8333, 0.2462], ["N", 0.5, 0.3333, 0.2462], ["N", 0.6667, 0.6667, 0.2462], ["N", 0.8333, 1.0, 0.2462], ["N", 0.6667, 0.1667, 0.2462], ["N", 0.8333, 0.5, 0.2462], ["N", 0.0, 0.8333, 0.2462], ["N", 1.0, 0.3333, 0.2462], ["H", 0.3333, 1.0, 0.2689], ["H", 0.1667, 0.1667, 0.2689], ["H", 0.3333, 0.5, 0.2689], ["H", 0.5, 0.8333, 0.2689], ["H", 0.6667, 0.6667, 0.2689], ["H", 0.6667, 0.1667, 0.2689], ["H", 0.8333, 0.5, 0.2689], ["H", 0.0, 0.8333, 0.2689], ["H", 1.0, 0.3333, 0.2689], ["Sc", 0.9526, 0.6732, 0.8639], ["Sc", 0.7736, 0.8434, 0.8258], ["O", 0.0748, 0.2523, 0.816], ["O", 0.3443, 0.317, 0.7886], ["B", 0.8457, 0.7449, 0.9053], ["Sc", 0.3969, 0.4151, 0.7481], ["O", 0.6636, 0.9477, 0.8349], ["O", 0.7951, 0.6854, 0.959], ["O", 0.1522, 0.6539, 0.7161], ["O", 0.8408, 0.6758, 0.6656], ["Sc", 0.1551, 0.9997, 0.9359], ["O", 0.3635, 0.5392, 0.7198], ["O", 0.4922, 0.4775, 0.9569], ["O", 0.6015, 0.5155, 0.7739], ["O", 0.8422, 0.5097, 0.7138], ["O", 0.8568, 0.4068, 0.7679], ["Sc", 0.6569, 0.3209, 0.7541], ["O", 0.872, 0.7219, 0.8301], ["O", 0.0424, 0.0106, 0.7447], ["Sc", 0.4816, 0.1753, 0.6948], ["O", 0.593, 0.6693, 0.8412], ["O", 0.1276, 0.854, 0.8485], ["O", 0.8058, 0.1698, 0.668], ["O", 0.6651, 0.9822, 0.7716], ["Sc", 0.9257, 0.316, 0.7981], ["Sc", 0.187, 0.5015, 0.6976], ["O", 0.1042, 0.472, 0.8218], ["Sc", 0.4685, 0.5076, 0.8146], ["Sc", 0.335, 0.3153, 0.8743], ["Sc", 0.3939, 0.1901, 0.8184], ["Sc", 0.5123, 0.6748, 0.6912], ["O", 0.2836, 0.0189, 0.8976], ["O", 0.2674, 0.4324, 0.8464], ["Sc", 0.0398, 0.8329, 0.8024], ["O", 0.8504, 0.6782, 0.7682], ["B", 0.7452, 0.7699, 0.9488], ["O", 0.3566, 0.0076, 0.7195], ["Sc", 0.3333, 0.9846, 0.7642], ["O", 0.6218, 0.2936, 0.9616], ["O", 0.4799, 0.3708, 0.8427], ["O", 0.0146, 0.3391, 0.7184], ["O", 0.3327, 0.6612, 0.6683], ["O", 0.4146, 0.5231, 0.8979], ["Sc", 0.7378, 0.018, 0.8752], ["Sc", 0.6658, 0.0142, 0.6966], ["O", 0.2319, 0.1516, 0.8476], ["O", 0.7592, 0.3747, 0.9152], ["O", 0.3858, 0.6047, 0.7868], ["O", 0.1358, 0.4073, 0.9095], ["B", 0.1689, 0.1698, 0.6691], ["O", 0.1249, 0.1347, 0.9048], ["O", 0.8678, 0.9469, 0.8649], ["O", 0.1771, 0.8148, 0.6657], ["O", 0.9568, 0.1982, 0.763], ["O", 0.5192, 0.3464, 0.7227], ["Sc", 0.8401, 0.3349, 0.6941], ["B", 0.0503, 0.2754, 0.7404], ["O", 0.6735, 0.8525, 0.6667], ["Sc", 0.3273, 0.8375, 0.6955], ["O", 0.0524, 0.5634, 0.9516], ["O", 0.9469, 0.966, 0.7992], ["O", 0.303, 0.1237, 0.9599], ["Sc", 0.1325, 0.155, 0.7839], ["Sc", 0.3201, 0.4811, 0.9398], ["Sc", 0.5978, 0.0488, 0.8084], ["O", 0.9933, 0.8235, 0.7114], ["O", 0.2396, 0.7204, 0.9163], ["Sc", 0.9811, 0.61, 0.7552], ["O", 0.8054, 0.9805, 0.7169], ["Sc", 0.672, 0.5144, 0.6928], ["O", 0.0203, 0.5405, 0.8774], ["B", 0.7164, 0.6501, 0.7722], ["B", 0.1536, 0.6975, 0.9414], ["O", 0.6576, 0.3371, 0.6681], ["Sc", 0.0757, 0.0036, 0.8702], ["Sc", 0.3228, 0.9083, 0.8644], ["O", 0.4911, 0.0073, 0.6692], ["O", 0.5716, 0.8478, 0.8969], ["Sc", 0.9516, 0.4154, 0.9127], ["O", 0.1804, 0.2901, 0.7434], ["O", 0.5403, 0.9981, 0.9598], ["O", 0.7599, 0.6193, 0.8917], ["O", 0.4575, 0.2616, 0.9042], ["O", 0.5244, 0.524, 0.6663], ["O", 0.5144, 0.0719, 0.9039], ["O", 0.1732, 0.2983, 0.6669], ["Sc", 0.6132, 0.4155, 0.9309], ["O", 0.8471, 0.1848, 0.9035], ["O", 0.8578, 0.2111, 0.9594], ["Sc", 0.0065, 0.6683, 0.6875], ["O", 0.3888, 0.8535, 0.7821], ["O", 0.4975, 0.8337, 0.7166], ["O", 0.9864, 0.8137, 0.9008], ["O", 0.2964, 0.1677, 0.6673], ["O", 0.6799, 0.6831, 0.7119], ["O", 0.3096, 0.7294, 0.8502], ["Sc", 0.2601, 0.6731, 0.8073], ["Sc", 0.8432, 0.8556, 0.6922], ["O", 0.4431, 0.0478, 0.836], ["O", 0.9988, 0.0167, 0.9574], ["Sc", 0.5123, 0.7883, 0.762], ["O", 0.5149, 0.1678, 0.7793], ["O", 0.0867, 0.6726, 0.794], ["O", 0.3651, 0.6641, 0.9594], ["O", 0.041, 0.0438, 0.6661], ["O", 0.2267, 0.0364, 0.7935], ["O", 0.7631, 0.2217, 0.8199], ["Sc", 0.4586, 0.838, 0.9328], ["B", 0.0536, 0.8985, 0.737], ["O", 0.1689, 0.8163, 0.9562], ["Sc", 0.2146, 0.5609, 0.8775], ["Sc", 0.6846, 0.1788, 0.9355], ["Sc", 0.0117, 0.1876, 0.9332], ["O", 0.6918, 0.7622, 0.7763], ["O", 0.1174, 0.8448, 0.7547], ["Sc", 0.5954, 0.6816, 0.8844], ["Sc", 0.8392, 0.9777, 0.7608], ["B", 0.4227, 0.122, 0.9032], ["O", 0.7726, 0.8035, 0.9184], ["B", 0.151, 0.3802, 0.8281], ["O", 0.6624, 0.1948, 0.7178], ["O", 0.1666, 0.3222, 0.9612], ["O", 0.0057, 0.4904, 0.6674], ["O", 0.6665, 0.8178, 0.9613]]}, "structure_after_r2scan": {"lattice_angstrom": [[9.567, 5.524, 0.0], [-9.567, 5.524, 0.0], [0.0, 0.0, 44.8]], "sites_fractional": [["Ga", 0.9994, 0.4971, 0.626], ["Ga", 0.167, 0.833, 0.6256], ["Ga", 0.0023, 0.0033, 0.6249], ["Ga", 0.166, 0.3315, 0.6257], ["Ga", 0.3297, 0.6656, 0.6268], ["Ga", 0.3304, 0.1671, 0.6253], ["Ga", 0.4995, 0.5008, 0.6264], ["Ga", 0.665, 0.8349, 0.6258], ["Ga", 0.4984, 0.0014, 0.6278], ["Ga", 0.6643, 0.3326, 0.6272], ["Ga", 0.8305, 0.6667, 0.6248], ["Ga", 0.8295, 0.1656, 0.6281], ["N", 0.1645, 0.6642, 0.6115], ["N", 0.3329, 0.0016, 0.6123], ["N", 0.167, 0.1678, 0.6102], ["N", 0.3315, 0.4997, 0.6124], ["N", 0.4967, 0.834, 0.6127], ["N", 0.4983, 0.3331, 0.6123], ["N", 0.6652, 0.6687, 0.6113], ["N", 0.8336, 0.0018, 0.6125], ["N", 0.6641, 0.1664, 0.6124], ["N", 0.8321, 0.4986, 0.6123], ["N", 0.0001, 0.8348, 0.612], ["N", 0.9982, 0.3298, 0.6126], ["Ga", 0.1666, 0.666, 0.5683], ["Ga", 0.3339, 0.0004, 0.5685], ["Ga", 0.167, 0.1671, 0.5674], ["Ga", 0.3332, 0.5001, 0.5686], ["Ga", 0.4993, 0.8336, 0.5688], ["Ga", 0.5001, 0.3335, 0.5686], ["Ga", 0.6664, 0.6671, 0.5681], ["Ga", 0.8333, 0.0007, 0.5686], ["Ga", 0.6662, 0.1666, 0.5689], ["Ga", 0.8331, 0.4994, 0.5686], ["Ga", 0.0003, 0.8337, 0.5683], ["Ga", 0.9995, 0.3324, 0.5687], ["N", 0.0, 0.5, 0.554], ["N", 0.1667, 0.8333, 0.554], ["N", 0.0, 0.0, 0.554], ["N", 0.1667, 0.3333, 0.554], ["N", 0.3333, 0.6667, 0.554], ["N", 0.3333, 0.1667, 0.554], ["N", 0.5, 0.5, 0.554], ["N", 0.6667, 0.8333, 0.554], ["N", 0.5, 0.0, 0.554], ["N", 0.6667, 0.3333, 0.554], ["N", 0.8333, 0.6667, 0.554], ["N", 0.8333, 0.1667, 0.554], ["Ga", 0.0, 0.5, 0.5103], ["Ga", 0.1667, 0.8333, 0.5103], ["Ga", 0.0, 0.0, 0.5103], ["Ga", 0.1667, 0.3333, 0.5103], ["Ga", 0.3333, 0.6667, 0.5103], ["Ga", 0.3333, 0.1667, 0.5103], ["Ga", 0.5, 0.5, 0.5103], ["Ga", 0.6667, 0.8333, 0.5103], ["Ga", 0.5, 0.0, 0.5103], ["Ga", 0.6667, 0.3333, 0.5103], ["Ga", 0.8333, 0.6667, 0.5103], ["Ga", 0.8333, 0.1667, 0.5103], ["N", 0.1667, 0.6667, 0.4961], ["N", 0.3333, 1.0, 0.4961], ["N", 0.1667, 0.1667, 0.4961], ["N", 0.3333, 0.5, 0.4961], ["N", 0.5, 0.8333, 0.4961], ["N", 0.5, 0.3333, 0.4961], ["N", 0.6667, 0.6667, 0.4961], ["N", 0.8333, 1.0, 0.4961], ["N", 0.6667, 0.1667, 0.4961], ["N", 0.8333, 0.5, 0.4961], ["N", 0.0, 0.8333, 0.4961], ["N", 1.0, 0.3333, 0.4961], ["Ga", 0.1667, 0.6667, 0.4524], ["Ga", 0.3333, 1.0, 0.4524], ["Ga", 0.1667, 0.1667, 0.4524], ["Ga", 0.3333, 0.5, 0.4524], ["Ga", 0.5, 0.8333, 0.4524], ["Ga", 0.5, 0.3333, 0.4524], ["Ga", 0.6667, 0.6667, 0.4524], ["Ga", 0.8333, 1.0, 0.4524], ["Ga", 0.6667, 0.1667, 0.4524], ["Ga", 0.8333, 0.5, 0.4524], ["Ga", 0.0, 0.8333, 0.4524], ["Ga", 1.0, 0.3333, 0.4524], ["N", 0.0, 0.5, 0.4381], ["N", 0.1667, 0.8333, 0.4381], ["N", 0.0, 0.0, 0.4381], ["N", 0.1667, 0.3333, 0.4381], ["N", 0.3333, 0.6667, 0.4381], ["N", 0.3333, 0.1667, 0.4381], ["N", 0.5, 0.5, 0.4381], ["N", 0.6667, 0.8333, 0.4381], ["N", 0.5, 0.0, 0.4381], ["N", 0.6667, 0.3333, 0.4381], ["N", 0.8333, 0.6667, 0.4381], ["N", 0.8333, 0.1667, 0.4381], ["Ga", 0.0, 0.5, 0.3944], ["Ga", 0.1667, 0.8333, 0.3944], ["Ga", 0.0, 0.0, 0.3944], ["Ga", 0.1667, 0.3333, 0.3944], ["Ga", 0.3333, 0.6667, 0.3944], ["Ga", 0.3333, 0.1667, 0.3944], ["Ga", 0.5, 0.5, 0.3944], ["Ga", 0.6667, 0.8333, 0.3944], ["Ga", 0.5, 0.0, 0.3944], ["Ga", 0.6667, 0.3333, 0.3944], ["Ga", 0.8333, 0.6667, 0.3944], ["Ga", 0.8333, 0.1667, 0.3944], ["N", 0.1667, 0.6667, 0.3801], ["N", 0.3333, 1.0, 0.3801], ["N", 0.1667, 0.1667, 0.3801], ["N", 0.3333, 0.5, 0.3801], ["N", 0.5, 0.8333, 0.3801], ["N", 0.5, 0.3333, 0.3801], ["N", 0.6667, 0.6667, 0.3801], ["N", 0.8333, 1.0, 0.3801], ["N", 0.6667, 0.1667, 0.3801], ["N", 0.8333, 0.5, 0.3801], ["N", 0.0, 0.8333, 0.3801], ["N", 1.0, 0.3333, 0.3801], ["H", 0.3333, 1.0, 0.3573], ["H", 0.1667, 0.1667, 0.3573], ["H", 0.3333, 0.5, 0.3573], ["H", 0.5, 0.8333, 0.3573], ["H", 0.6667, 0.6667, 0.3573], ["H", 0.6667, 0.1667, 0.3573], ["H", 0.8333, 0.5, 0.3573], ["H", 0.0, 0.8333, 0.3573], ["H", 1.0, 0.3333, 0.3573], ["Ga", 0.0064, 0.5064, 0.9966], ["Ga", 0.1702, 0.833, 0.9992], ["Ga", 0.0004, 0.0042, 0.9988], ["Ga", 0.1669, 0.3301, 0.0017], ["Ga", 0.34, 0.6667, 0.0002], ["Ga", 0.3318, 0.1628, 0.9991], ["Ga", 0.5007, 0.496, 0.9994], ["Ga", 0.6667, 0.8326, 0.0027], ["Ga", 0.5051, 0.9999, 0.0007], ["Ga", 0.6605, 0.328, 0.0013], ["Ga", 0.83, 0.6689, 0.9998], ["Ga", 0.8379, 0.1739, 0.0001], ["N", 0.1704, 0.6669, 0.0131], ["N", 0.3359, 0.9967, 0.014], ["N", 0.1665, 0.1643, 0.0152], ["N", 0.3355, 0.4989, 0.0143], ["N", 0.5009, 0.8323, 0.0155], ["N", 0.4958, 0.3298, 0.015], ["N", 0.6641, 0.6627, 0.0156], ["N", 0.835, 0.0041, 0.0142], ["N", 0.6695, 0.1672, 0.0152], ["N", 0.8354, 0.501, 0.0113], ["N", 0.0021, 0.8345, 0.0126], ["N", 0.0043, 0.342, 0.014], ["Ga", 0.167, 0.6664, 0.0573], ["Ga", 0.3338, 0.9998, 0.0575], ["Ga", 0.1668, 0.166, 0.058], ["Ga", 0.3342, 0.5, 0.0578], ["Ga", 0.4998, 0.8333, 0.0585], ["Ga", 0.4986, 0.3328, 0.058], ["Ga", 0.6658, 0.6653, 0.0584], ["Ga", 0.8343, 0.0013, 0.0578], ["Ga", 0.6671, 0.1664, 0.0582], ["Ga", 0.8343, 0.5003, 0.0568], ["Ga", 0.0006, 0.8342, 0.0571], ["Ga", 0.0006, 0.3351, 0.0576], ["N", 0.0, 0.5, 0.0723], ["N", 0.1667, 0.8333, 0.0723], ["N", 0.0, 0.0, 0.0723], ["N", 0.1667, 0.3333, 0.0723], ["N", 0.3333, 0.6667, 0.0723], ["N", 0.3333, 0.1667, 0.0723], ["N", 0.5, 0.5, 0.0723], ["N", 0.6667, 0.8333, 0.0723], ["N", 0.5, 0.0, 0.0723], ["N", 0.6667, 0.3333, 0.0723], ["N", 0.8333, 0.6667, 0.0723], ["N", 0.8333, 0.1667, 0.0723], ["Ga", 0.0, 0.5, 0.1159], ["Ga", 0.1667, 0.8333, 0.1159], ["Ga", 0.0, 0.0, 0.1159], ["Ga", 0.1667, 0.3333, 0.1159], ["Ga", 0.3333, 0.6667, 0.1159], ["Ga", 0.3333, 0.1667, 0.1159], ["Ga", 0.5, 0.5, 0.1159], ["Ga", 0.6667, 0.8333, 0.1159], ["Ga", 0.5, 0.0, 0.1159], ["Ga", 0.6667, 0.3333, 0.1159], ["Ga", 0.8333, 0.6667, 0.1159], ["Ga", 0.8333, 0.1667, 0.1159], ["N", 0.1667, 0.6667, 0.1302], ["N", 0.3333, 1.0, 0.1302], ["N", 0.1667, 0.1667, 0.1302], ["N", 0.3333, 0.5, 0.1302], ["N", 0.5, 0.8333, 0.1302], ["N", 0.5, 0.3333, 0.1302], ["N", 0.6667, 0.6667, 0.1302], ["N", 0.8333, 1.0, 0.1302], ["N", 0.6667, 0.1667, 0.1302], ["N", 0.8333, 0.5, 0.1302], ["N", 0.0, 0.8333, 0.1302], ["N", 1.0, 0.3333, 0.1302], ["Ga", 0.1667, 0.6667, 0.1739], ["Ga", 0.3333, 1.0, 0.1739], ["Ga", 0.1667, 0.1667, 0.1739], ["Ga", 0.3333, 0.5, 0.1739], ["Ga", 0.5, 0.8333, 0.1739], ["Ga", 0.5, 0.3333, 0.1739], ["Ga", 0.6667, 0.6667, 0.1739], ["Ga", 0.8333, 1.0, 0.1739], ["Ga", 0.6667, 0.1667, 0.1739], ["Ga", 0.8333, 0.5, 0.1739], ["Ga", 0.0, 0.8333, 0.1739], ["Ga", 1.0, 0.3333, 0.1739], ["N", 0.0, 0.5, 0.1882], ["N", 0.1667, 0.8333, 0.1882], ["N", 0.0, 0.0, 0.1882], ["N", 0.1667, 0.3333, 0.1882], ["N", 0.3333, 0.6667, 0.1882], ["N", 0.3333, 0.1667, 0.1882], ["N", 0.5, 0.5, 0.1882], ["N", 0.6667, 0.8333, 0.1882], ["N", 0.5, 0.0, 0.1882], ["N", 0.6667, 0.3333, 0.1882], ["N", 0.8333, 0.6667, 0.1882], ["N", 0.8333, 0.1667, 0.1882], ["Ga", 0.0, 0.5, 0.2319], ["Ga", 0.1667, 0.8333, 0.2319], ["Ga", 0.0, 0.0, 0.2319], ["Ga", 0.1667, 0.3333, 0.2319], ["Ga", 0.3333, 0.6667, 0.2319], ["Ga", 0.3333, 0.1667, 0.2319], ["Ga", 0.5, 0.5, 0.2319], ["Ga", 0.6667, 0.8333, 0.2319], ["Ga", 0.5, 0.0, 0.2319], ["Ga", 0.6667, 0.3333, 0.2319], ["Ga", 0.8333, 0.6667, 0.2319], ["Ga", 0.8333, 0.1667, 0.2319], ["N", 0.1667, 0.6667, 0.2462], ["N", 0.3333, 1.0, 0.2462], ["N", 0.1667, 0.1667, 0.2462], ["N", 0.3333, 0.5, 0.2462], ["N", 0.5, 0.8333, 0.2462], ["N", 0.5, 0.3333, 0.2462], ["N", 0.6667, 0.6667, 0.2462], ["N", 0.8333, 1.0, 0.2462], ["N", 0.6667, 0.1667, 0.2462], ["N", 0.8333, 0.5, 0.2462], ["N", 0.0, 0.8333, 0.2462], ["N", 1.0, 0.3333, 0.2462], ["H", 0.3333, 1.0, 0.2689], ["H", 0.1667, 0.1667, 0.2689], ["H", 0.3333, 0.5, 0.2689], ["H", 0.5, 0.8333, 0.2689], ["H", 0.6667, 0.6667, 0.2689], ["H", 0.6667, 0.1667, 0.2689], ["H", 0.8333, 0.5, 0.2689], ["H", 0.0, 0.8333, 0.2689], ["H", 1.0, 0.3333, 0.2689], ["Sc", 0.9333, 0.6601, 0.8633], ["Sc", 0.7598, 0.8343, 0.826], ["O", 0.0729, 0.2476, 0.8154], ["O", 0.3381, 0.3057, 0.7888], ["B", 0.8384, 0.7367, 0.9055], ["Sc", 0.3886, 0.4137, 0.7494], ["O", 0.6493, 0.9359, 0.8366], ["O", 0.7983, 0.6853, 0.9594], ["O", 0.1461, 0.6497, 0.716], ["O", 0.8341, 0.6716, 0.666], ["Sc", 0.1475, 0.9914, 0.9356], ["O", 0.358, 0.5388, 0.7206], ["O", 0.4887, 0.4731, 0.9579], ["O", 0.5972, 0.5059, 0.7746], ["O", 0.8371, 0.5059, 0.7141], ["O", 0.8458, 0.3994, 0.7687], ["Sc", 0.6461, 0.3132, 0.7549], ["O", 0.8553, 0.7099, 0.8294], ["O", 0.0358, 0.0016, 0.7456], ["Sc", 0.4741, 0.1712, 0.6953], ["O", 0.5814, 0.6578, 0.842], ["O", 0.1094, 0.841, 0.8478], ["O", 0.8014, 0.1663, 0.6685], ["O", 0.6553, 0.9683, 0.7728], ["Sc", 0.9202, 0.3121, 0.7986], ["Sc", 0.1812, 0.4974, 0.6979], ["O", 0.0979, 0.463, 0.8261], ["Sc", 0.4635, 0.4952, 0.8154], ["Sc", 0.3307, 0.3016, 0.8749], ["Sc", 0.3858, 0.178, 0.8183], ["Sc", 0.5066, 0.6707, 0.6913], ["O", 0.2751, 0.0022, 0.898], ["O", 0.2646, 0.4206, 0.8472], ["Sc", 0.0254, 0.8208, 0.8019], ["O", 0.8451, 0.6724, 0.7686], ["B", 0.7452, 0.7672, 0.9493], ["O", 0.3508, 0.003, 0.7199], ["Sc", 0.3247, 0.9733, 0.7644], ["O", 0.6123, 0.2867, 0.9621], ["O", 0.4752, 0.3575, 0.8429], ["O", 0.0083, 0.3385, 0.7196], ["O", 0.327, 0.6569, 0.6685], ["O", 0.4218, 0.4965, 0.8997], ["Sc", 0.7235, 0.0026, 0.8769], ["Sc", 0.6602, 0.0105, 0.6972], ["O", 0.2251, 0.1384, 0.8479], ["O", 0.7484, 0.3641, 0.916], ["O", 0.3772, 0.5879, 0.786], ["O", 0.1275, 0.4017, 0.9084], ["B", 0.1658, 0.168, 0.6692], ["O", 0.1191, 0.1261, 0.9045], ["O", 0.8545, 0.934, 0.8654], ["O", 0.1713, 0.8113, 0.6658], ["O", 0.9474, 0.191, 0.7632], ["O", 0.5125, 0.342, 0.7232], ["Sc", 0.8332, 0.3306, 0.6945], ["B", 0.042, 0.2706, 0.741], ["O", 0.6685, 0.8485, 0.6671], ["Sc", 0.3218, 0.8339, 0.6956], ["O", 0.0445, 0.5571, 0.9519], ["O", 0.9378, 0.9587, 0.8], ["O", 0.2929, 0.1137, 0.9604], ["Sc", 0.1265, 0.1453, 0.7838], ["Sc", 0.3189, 0.4792, 0.9394], ["Sc", 0.5901, 0.0388, 0.809], ["O", 0.9852, 0.8162, 0.7118], ["O", 0.2251, 0.7101, 0.9152], ["Sc", 0.972, 0.5996, 0.7545], ["O", 0.7985, 0.9742, 0.7175], ["Sc", 0.6645, 0.5092, 0.6936], ["O", 0.9994, 0.5288, 0.8778], ["B", 0.7102, 0.6415, 0.7724], ["B", 0.1453, 0.6897, 0.941], ["O", 0.6536, 0.3337, 0.6687], ["Sc", 0.0631, 0.9935, 0.8697], ["Sc", 0.303, 0.8933, 0.8629], ["O", 0.486, 0.0035, 0.6695], ["O", 0.5571, 0.8293, 0.898], ["Sc", 0.9409, 0.4064, 0.9138], ["O", 0.1726, 0.2864, 0.7442], ["O", 0.5357, 0.9906, 0.9605], ["O", 0.7524, 0.6099, 0.8922], ["O", 0.4504, 0.2424, 0.9042], ["O", 0.5187, 0.5197, 0.6666], ["O", 0.505, 0.052, 0.9054], ["O", 0.1695, 0.2964, 0.6673], ["Sc", 0.599, 0.4034, 0.9302], ["O", 0.836, 0.1717, 0.9046], ["O", 0.8571, 0.2146, 0.9597], ["Sc", 0.0006, 0.6645, 0.6874], ["O", 0.3793, 0.8398, 0.782], ["O", 0.4918, 0.83, 0.7167], ["O", 0.9786, 0.8056, 0.9005], ["O", 0.2937, 0.1664, 0.6676], ["O", 0.6729, 0.6786, 0.7125], ["O", 0.2965, 0.7185, 0.8493], ["Sc", 0.2511, 0.6605, 0.8063], ["Sc", 0.8374, 0.8515, 0.6924], ["O", 0.4328, 0.0349, 0.8361], ["O", 0.9956, 0.0154, 0.9575], ["Sc", 0.5033, 0.7762, 0.7616], ["O", 0.5062, 0.1557, 0.7798], ["O", 0.0765, 0.657, 0.7938], ["O", 0.3596, 0.663, 0.9587], ["O", 0.0382, 0.042, 0.6664], ["O", 0.2167, 0.0241, 0.7937], ["O", 0.7582, 0.211, 0.82], ["Sc", 0.4412, 0.8377, 0.9313], ["B", 0.0469, 0.8899, 0.7374], ["O", 0.1683, 0.8107, 0.9563], ["Sc", 0.1867, 0.5444, 0.8743], ["Sc", 0.6777, 0.1713, 0.9366], ["Sc", 0.0088, 0.184, 0.9327], ["O", 0.6832, 0.7517, 0.7768], ["O", 0.11, 0.8343, 0.7547], ["Sc", 0.5863, 0.6679, 0.8852], ["Sc", 0.8313, 0.9705, 0.7615], ["B", 0.4145, 0.1035, 0.9034], ["O", 0.7663, 0.7958, 0.9186], ["B", 0.148, 0.3705, 0.8292], ["O", 0.6559, 0.1901, 0.7182], ["O", 0.1643, 0.3217, 0.9609], ["O", 0.9994, 0.4864, 0.6677], ["O", 0.6692, 0.816, 0.9622]]}, "definitions": "The barrier for holes is the channel's valence edge less the insulator's, and that for electrons is the insulator's conduction edge less the channel's. By our own rule, the glass's valence edge passes over one filled level for every 20 anions, which in oxides usually puts it 0.2 to 0.7 eV under the highest, and with nitrogen can put it further. Its conduction edge passes over up to as many empty levels that are spread over fewer than ten atoms.", "run_times": ["r²SCAN and HSE06 on the channel's crystal (4 atoms): 11 s on 16 vCPUs (Intel Xeon).", "melt, quench and vibrations of the glass with PET-MAD, 6 runs (110 atoms): 2,205 to 3,128 s each on 4 vCPUs (AMD EPYC).", "r²SCAN relaxation of the glass in the DFT code, 6 runs (110 atoms): 104 to 653 s each on 16 vCPUs (AMD EPYC, Intel Xeon).", "levels of the glass in the DFT code, once with HSE06 and twice with dielectric-dependent PBE0, 6 runs (110 atoms): 317 to 787 s each on 16 vCPUs (AMD EPYC, Intel Xeon).", "melt and quench of the insulator on the channel with PET-MAD, 10 runs (292 atoms): 1,120 to 2,130 s each on 16 vCPUs (AMD EPYC, Intel Xeon).", "r²SCAN relaxation of the stack in the DFT code, 10 runs (382 atoms): 392 to 1,082 s each on 16 vCPUs (AMD EPYC, Intel Xeon)."]}